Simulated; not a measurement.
{"formula": "YMn8Fe4", "space_group": "Cm", "property": "surface energy and work function", "of": {"face": "(2 0 -1)", "terminations": ["2 Mn, with Mn at 0.76 Å beneath it as cut", "YFe2, with 2 Mn at 1.33 Å, Mn at 2.13 Å and Mn at 2.23 Å beneath it as cut"]}, "method": {"name": "r²SCAN on a slab", "program": "dft", "known_error": "In our r²SCAN tests on four faces of Fe and Ni, work functions were 0.25 to 1.0 eV too low, and Fe's mean surface energy matched measurement; other magnets' are untested."}, "notes": ["The slab was started in the crystal's magnetic order, and no other was tried at the face.", "The surface stress is rough: in our test on one face of a metal, it went from 0.8 to 1.9 N/m with the mesh and the thickness.", "The moments are sizes, for each element's outermost atoms, however deep those lie. Each is within a sphere whose radius is about 0.4 of its atom's shortest bond, so a change in that bond at the face changes the value by that alone.", "The cut breaks 26.7 Mn–Fe (2.45 to 2.70 Å), 20.0 Y–Mn (3.07 to 3.18 Å), 6.7 Mn–Mn (2.67 to 2.70 Å) and 6.7 Y–Fe (3.37 Å) bonds per nm², for the two new faces together.", "The slab's two sides differ, so its energy and stress are their means, and any pair of numbers is in the order of the terminations.", "The slab is bare and stoichiometric. A learned potential (PET-OMat) chose its cut and starting positions, from which r²SCAN relaxed it, with its middle held. A reconstruction may have been missed, and no other thickness was tried.", "The remaining notes are on the crystal's structure and ground state.", "r²SCAN puts the magnetic metals Cr, Fe and Co too low in energy beside many of their compounds, so one that has been made can seem unstable, most of all where that element is among its competing phases.", "r²SCAN can give a metal moments that are too large, or that the real one lacks, and can choose the wrong order.", "r²SCAN's large moments on Mn made several metals' volumes over 5% too large in our tests."], "structure": {"cell": {"a": 12.396, "b": 4.834, "c": 8.734, "beta": 134.78}, "sites": [["Y", "2a", 0, 0, 0], ["Mn", "2a", 0.0006, 0, 0.6451], ["Mn", "2a", 0.0126, 0, 0.3712], ["Mn", "2a", 0.2847, 0, 0.7947], ["Mn", "2a", 0.3554, 0, 0.3706], ["Mn", "2a", 0.507, 0, 0.8043], ["Mn", "2a", 0.5086, 0, 0.2376], ["Mn", "2a", 0.6392, 0, 0.654], ["Mn", "2a", 0.7244, 0, 0.2389], ["Fe", "4b", 0.2546, 0.2443, 0.0152], ["Fe", "4b", 0.2612, 0.2508, 0.5286]], "relaxed_in": "r²SCAN", "starting_structure": "a calculated one from the Materials Project", "slab": {"atoms": 26, "thickness_A": 12.4, "surface_cell": {"a": 4.83, "b": 6.65, "gamma": 68.7}}}, "values": {"mean_surface_energy_J_per_m2": 1.91, "work_function_eV": [3.86, 3.47], "mean_tensile_surface_stress_averaged_over_directions_N_per_m": 1.2, "outer_atoms_move_out_from_slab_middle_A": [{"Mn": 0.06}, {"Y": 0.01, "Fe": -0.06}], "moment_within_spheres_of_topmost_atoms_μB": [{"Mn": 4.1, "Fe": 2.33}, {"Mn": 3.42, "Fe": 2.54}], "their_moment_within_spheres_in_the_crystal_μB": [{"Mn": {"least": 3.22, "greatest": 3.57}, "Fe": 2.35}, {"Mn": 3.45, "Fe": 1.96}]}, "ground_state": {"method": "r²SCAN", "program": "dft", "energy_above_hull_meV_per_atom": 66, "magnetic_order": "ferrimagnetic"}, "notes_on_the_results": {"notes": ["Another cut of this face gives 1.81 J/m², as the mean of its two sides.", "The remaining notes are on the crystal's structure and ground state.", "The crystal's relaxation began in space group I4/mmm with 13 atoms in the primitive cell, and didn't keep that symmetry."]}, "run_times": {"this_property": ["The learned potential PET-OMat, first guess at the structure, which DFT may not use (13 atoms): 9 s on 4 vCPUs (AMD EPYC).", "The learned potential PET-OMat, screening and relaxations of candidate slabs, 4 runs (at most 96 atoms): from 57 s (1 face) to 4.5 min (13 faces) on 16 vCPUs, summing to 8.3 min.", "r²SCAN relaxation in a fixed cell, 6 runs (spin-polarised, cell with vacuum): from 2.1 min (26 atoms, 64 k-points, 6 steps) to 4.9 min (39 atoms, 40 k-points, 7 steps) on 16 vCPUs (AMD EPYC), summing to 21 min.", "r²SCAN single point, 9 runs (spin-polarised): from 2.4 min (26 atoms, 144 k-points, cell with vacuum) to 4.6 min (13 atoms, 1,584 k-points) on 16 vCPUs (AMD EPYC), summing to 30 min.", "Together these used 16 vCPU-hours.", "These runs were for 6 cuts of its faces together."]}}